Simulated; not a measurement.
{"formula": "HgP2", "space_group": "Pna2_1", "property": "self-trapping of a carrier as a small polaron", "of": {"carrier": "hole"}, "method": {"name": "r²SCAN supercell at one k-point, searched from several distortions in PBEsol, with the carrier's self-interaction avoided by taking its energy from an orbital of the distorted, neutral cell and its forces from a run with a twentieth of it", "program": "VASP 6.6.1, with our DFT code for the permittivities", "known_error": "In 34 cases in oxides and halides, of which only three were free holes, it agreed with measurement on whether a carrier traps itself."}, "notes": ["A starting distortion around a single atom was calculated for P and Hg. The valence-band top is mixed with Hg's 5d levels, which r²SCAN puts too high. That favours a free hole, so a hole that would trap itself may have been missed.", "The values leave out spin–orbit coupling.", "The remaining notes are on the crystal's structure and ground state.", "The gap in r²SCAN is typically 20 to 30% too narrow, by our tests."], "values": {"trapping_energy_eV": 0.0}, "structure": {"cell": {"a": 9.863, "b": 5.447, "c": 5.154}, "sites": [["Hg", "4a", 0.1582, 0.1092, 0], ["P", "4a", 0.0082, 0.7289, 0.1547], ["P", "4a", 0.1195, 0.437, 0.3492]], "relaxed_in": "r²SCAN", "starting_structure": "a calculated one from the Open Quantum Materials Database"}, "ground_state": {"method": "r²SCAN", "program": "our DFT code", "energy_above_hull_meV_per_atom": 0, "magnetic_order": "none"}, "notes_on_the_results": {"notes": ["The supercell has 48 atoms, and its images lie 10.9 Å apart. In that cell, at one mean-value k-point, away from Γ, VASP relaxed seven starting distortions with PBEsol, in which none bound the hole, and then the likeliest of them with r²SCAN. In r²SCAN, at that k-point, the undistorted cell's highest filled orbital is 67% on P and 33% on Hg, counting only what lies within spheres about the atoms.", "No self-trapped hole was found. From the likeliest starting structure it spread too far to count as localised in both functionals, even when the forces that it exerts on the atoms were artificially increased. So the trapping energy is given as 0. A large polaron, wider than the cell, isn't ruled out."]}, "run_times": {"this_property": ["Our DFT code, r²SCAN single point (12 atoms, 36 k-points): 10 s on 4 vCPUs (AMD EPYC).", "Our DFT code, r²SCAN DFPT Γ-point phonons, permittivity and Born charges with their ground state (12 atoms, 72 k-points, 196-point k-mesh for the density and further k-points of its own for the field's response): 87 s on 16 vCPUs (AMD EPYC)."]}}